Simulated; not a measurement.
{"formula": "Cm2SeF4", "space_group": "R-3m", "property": "orbital make-up of the electronic states", "method": {"name": "r²SCAN, with Löwdin's projections of the states", "program": "our DFT code", "known_error": "In our tests on 61 crystals, our DFT code and VASP agreed within 0.05 eV on a centre and 1 point on a share nine times in ten, but another choice of orbitals often changes a share by 10 to 60% of itself, and typically moves a centre by 0.1 eV, or by 0.3 for an early metal's d and 0.7 for a metal's p."}, "notes": ["Our DFT code projects the states on free atoms' orbitals, made orthogonal by Löwdin's method, and our own script averages over energy, so counts and shares are approximate.", "A shell's centre is the mean energy of the middle 80% of its filled states, over all its element's atoms, and its marks are the means around their 10% and 90% points. Its count includes its share of the bonds, so a formally empty shell has one too.", "What a shell has below the lowest energy that is counted, as in the 2s bands of N, O and F, is left out, so its count can be short.", "Energies are from the valence-band top, and states are counted down to −12 eV. A shell may have gaps between its marks, so its centre is a mean and needn't be a level. Weight in a distant band can pull a mark far out, and the centre too.", "In reality the 5f states of Cm are much changed by spin–orbit coupling and by correlation, which are left out, so their figures are only a rough guide.", "The shares of the highest filled and the lowest empty state are means over any states that are degenerate with them. Those within 0.3 eV can differ, since a flatter band nearby can outweigh that state.", "The rest of the states lies in shells that aren't named, such as most elements' outer s, or in no orbital, as between the atoms. Most metals' empty p shells aren't projected on, so their neighbours' counts and shares take in part of that weight.", "The d shell of Cm is wide enough to take in part of the neighbours' states, so its weight in the filled states can be too high.", "These states are calculated without spin–orbit coupling, which would split Se 4p.", "The remaining notes are on the crystal's structure and ground state.", "Nearly all the compounds of Cm from which the hull is built are copies of like elements' compounds, so a missing competing phase is likelier than usual.", "The gap of a halide in r²SCAN is typically 25 to 35% too narrow, by our tests.", "With spin–orbit coupling a gap in r²SCAN is usually too narrow, so it needn't be nearer the real one than the gap without.", "r²SCAN can choose the wrong magnetic order, or give one to a crystal that really has none."], "structure": {"cell": {"a": 4.089, "c": 22.729}, "sites": [["Cm", "6c", 0, 0, 0.2434], ["Se", "3a", 0, 0, 0], ["F", "6c", 0, 0, 0.1397], ["F", "6c", 0, 0, 0.4317]], "relaxed_in": "r²SCAN", "starting_structure": "a calculated one, made by putting other elements into a structure from the Materials Project or the Crystallography Open Database, with its cell estimated from like compounds, by learned potentials and a fit to DFT's volumes"}, "values": {"filled_shells": {"Cm 6d": {"electrons_per_atom": 1.2, "centre_eV": -4.46, "lower_mark_eV": -9.0, "upper_mark_eV": -0.8}, "Cm 5f": {"electrons_per_atom": 7.1, "centre_eV": -2.14, "lower_mark_eV": -2.8, "upper_mark_eV": -1.7}, "Se 4p": {"electrons_per_atom": 4.7, "centre_eV": -1.18, "lower_mark_eV": -2.5, "upper_mark_eV": -0.4}, "F 2p": {"electrons_per_atom": 5.5, "centre_eV": -5.16, "lower_mark_eV": -6.4, "upper_mark_eV": -3.7}}, "shares_within_0.3_eV_of_the_valence_band_top_percent": {"Se 4p": 78, "Cm 6d": 10, "Cm 5f": 7, "F 2p": 3, "the rest": 1}, "shares_within_0.3_eV_of_the_conduction_band_bottom_percent": {"Cm 5f": 97, "Cm 6d": 1, "F 2p": 1, "the rest": 1}, "shares_of_the_highest_filled_state_percent": {"Se 4p": 79, "Cm 6d": 9, "Cm 5f": 8, "F 2p": 4, "the rest": 1}, "shares_of_the_lowest_empty_state_percent": {"Cm 5f": 97, "Cm 6d": 2, "the rest": 1}}, "ground_state": {"method": "r²SCAN", "program": "our DFT code", "energy_above_hull_meV_per_atom": 0, "magnetic_order": "antiferromagnetic"}, "run_times": {"this_property": ["Our DFT code, r²SCAN single point with density of states (14 atoms, 7×7×7 k-mesh, 16×16×16 k-mesh for the density of states, spin-polarised): 2.1 min on 16 vCPUs (Intel Xeon)."]}}